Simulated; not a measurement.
{"series": "Na adatoms on faces of Co", "what_changes": "the face", "about": "These values are gathered from the members' own records, and the series may have further members that aren't given here. A pair of members is compared in the methods that have both. The methods disagree on it if two put it in opposite orders, each by more than any stated margin, and it's otherwise too close to tell if one is within that margin. Signs are counted likewise. A percentage is null where the mean size is within the margin. Agreement between methods doesn't show that they're right.", "quantities": [{"quantity": "barrier for hopping, in the easiest direction, in eV", "methods_and_checks": ["Plane-wave PAW in the DFT code. Sites and paths were searched on a learned potential that was corrected to each member's first method, and were converged in every semilocal one, while any hybrid's values are single points. A barrier for hopping is the highest saddle on the lowest route that was found from the adatom's lowest site to a copy of it, less that site's energy. On flat faces, mostly of metals, r²SCAN+rVV10's barriers have a median error of 26% against 87 measurements, which misses our mark of 20%."], "members": [{"member": "Co(0001)", "note": "Its own record lists a doubt.", "RPBE": 0.005, "r²SCAN+rVV10": 0.007}, {"member": "Co(10-10)", "note": "Its own record lists a doubt.", "RPBE": 0.0, "r²SCAN+rVV10": 0.002}, {"member": "fcc Co(100)", "RPBE": 0.053, "r²SCAN+rVV10": 0.053}, {"member": "fcc Co(111)", "note": "Its own record lists a doubt.", "RPBE": 0.004, "r²SCAN+rVV10": 0.007}], "agreement": {"margin": 0.02, "r²SCAN+rVV10 against RPBE": {"on_each_member's_sign": {"agree": 1, "disagree": 0, "too_close_to_tell": 3}, "on_each_pair's_order": {"agree": 3, "disagree": 0, "too_close_to_tell": 3}, "mean_difference": 0.00175, "mean_absolute_difference_as_percent_of_the_mean_size": null, "mean_absolute_difference_in_changes_between_members_as_percent_of_their_mean_size": 5.6}}}, {"quantity": "adsorption energy, in eV", "methods_and_checks": ["Plane-wave PAW in the DFT code. Sites and paths were searched on a learned potential that was corrected to each member's first method, and were converged in every semilocal one, while any hybrid's values are single points. An adsorption energy is from the clean slab and the free atom, and is negative where the atom binds. Against 26 measured adsorption energies of metal atoms, nearly all on metals, r²SCAN+rVV10's median error is 26% (0.53 eV; always guessing the measured median gives 15%), and it binds too strongly in 21. That misses our mark of 10%."], "members": [{"member": "Co(0001)", "note": "Its own record lists a doubt.", "RPBE": -1.906, "r²SCAN+rVV10": -2.426}, {"member": "Co(10-10)", "note": "Its own record lists a doubt.", "RPBE": -1.953, "r²SCAN+rVV10": -2.368}, {"member": "fcc Co(100)", "RPBE": -1.742, "r²SCAN+rVV10": -1.932}, {"member": "fcc Co(111)", "note": "Its own record lists a doubt.", "RPBE": -1.964, "r²SCAN+rVV10": -2.497}], "agreement": {"margin": 0.02, "r²SCAN+rVV10 against RPBE": {"on_each_member's_sign": {"agree": 4, "disagree": 0}, "on_each_pair's_order": {"agree": 4, "disagree": 1, "too_close_to_tell": 1}, "mean_difference": -0.414, "mean_absolute_difference_as_percent_of_the_mean_size": 21.9, "mean_absolute_difference_in_changes_between_members_as_percent_of_their_mean_size": 159.0}}}]}